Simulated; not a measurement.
{"formula": "Mg3Rh2Zn", "space_group": "Cmmm", "property": "optical response and colour of a metal", "method": {"name": "r²SCAN", "program": "dft", "known_error": "In our tests on 21 metals, its reflectance near 633 nm missed the measured one by 4 percentage points in the median, but by 19 to 28 in copper, TiN and AuAl₂, and in an earlier test by 38 in VN."}, "notes": ["The spectrum is that of independent particles, without local fields or spin–orbit coupling. The free electrons' damping isn't calculated, but taken as 0.1 eV. The transitions between bands are smeared by 0.1 eV, and their lifetimes, which would smooth peaks and dips, are left out.", "A reflectance is a flat surface's at normal incidence, and the colour is that of its mirror reflection in daylight. They and ε are means over polarisations. The film is free-standing and has that mean ε, and the sunlight is AM1.5G. The sphere is far smaller than the wavelength, and a value for a range is a mean over photon energy.", "The lowest plasmon is taken as the first energy at which ε₁ rises through zero with an ε₂ under 2, or under 5 if that zero is sharp. The strongest peak of energy loss can lie far higher. Over 8 eV ε₁ often grazes zero, so the plasmon can be many eV wide, and another zero could have counted. Its energy hasn't been tested against measurement."], "structure": {"cell": {"a": 4.335, "b": 13.027, "c": 3.252}, "sites": [["Mg", "2a", 0, 0, 0], ["Mg", "4i", 0, 0.3241, 0], ["Rh", "4j", 0, 0.1582, 0.5], ["Zn", "2c", 0.5, 0, 0.5]], "relaxed_in": "r²SCAN", "starting_structure": "a calculated one from the Alexandria database"}, "values": {"unscreened_plasma_energy_of_free_electrons_eV": 5.2, "least_unscreened_plasma_energy_over_polarisations_eV": 4.31, "polarisation_of_plasmon_and_onset": "along a", "lowest_plasmon_eV": 14.36, "interband_onset_eV": null, "reflectance_percent": {"450 nm": 51, "550 nm": 58, "633 nm": 65, "650 nm": 66}, "permittivity_at_633_nm": {"ε1": -9.4, "ε2": 14}, "interband_ε2": {"0.5 eV": 74, "0.75 eV": 38, "1 eV": 31, "1.25 eV": 27, "1.5 eV": 21, "2 eV": 13, "3 eV": 8.5, "5 eV": 3.6}, "plasmonic_quality_−ε1/ε2_at_633_nm": 0.68, "colour_CIELAB": {"L*": 81, "a*": 2, "b*": 8, "C*": 8}, "sunlight_absorbed_by_an_opaque_piece_percent": 34, "daylight_through_a_10_nm_film_percent": 34, "width_of_hyperbolic_range_eV": 0.0, "absorption_of_a_small_sphere_in_water_um2_per_um3": {"400 to 700 nm": 24, "700 to 1350 nm": 4.5}, "mean_interband_ε2_from_800_to_2500_nm": 35}, "ground_state": {"method": "r²SCAN", "program": "dft", "energy_above_hull_meV_per_atom": 41, "magnetic_order": "none"}, "notes_on_the_results": {"notes": ["The free electrons' plasma energy is 5.20 eV (5.6 along a, 5.5 along b and 4.3 along c). The plasmon is given for light polarised along a, where the crystal conducts best. That polarisation's ε₁ first rises through zero at 3.31 eV, but with an ε₂ of 8.6 that is too damped to count as a plasmon. The lowest zero that is sharp, or has little loss, is the plasmon at 14.36 eV.", "Up to 8 eV, the mean ε₂ of the transitions between bands has a local peak of 13 at 3.6 eV. For light polarised along a, the ε₂ of the transitions between bands is already over 1 at 0.3 eV, the lowest energy that is looked at, so no onset is given. A clear window, in which it stays under 1 just above the plasmon, is looked for only where the plasmon lies under 5 eV.", "At 633 nm, depending on the polarisation, it reflects 66% along a, 67% along b and 61% along c, a contrast of 5 points by the unrounded values.", "Between 0.5 and 5 eV, a small sphere of it in water absorbs with its most prominent peak at 3.00 eV, where its cross-section for each volume is 37 μm² per μm³ and ε is −2.8 + 7.1i for the polarisation that absorbs most. By 5 eV that cross-section has risen further, to 141. The sphere's plasmon needs ε₁ near −3.5 and a small ε₂.", "From 6.60 eV to 7.22 eV, ε₁ is negative for one polarisation and positive for another, and that is the widest of several such stretches. But to count as hyperbolic it has to be larger in size than ε₂ in both, and no such range is 0.05 eV wide. Within that stretch it comes nearest at 6.72 eV, where ε is −0.04 + 3.1i along a, −0.50 + 2.9i along b and 0.11 + 3.4i along c."]}, "run_times": {"this_property": ["r²SCAN single point with independent-particle optics (6 atoms, 640 k-points, 160-point k-mesh for the optics, 78 bands, k·p interpolation between the k-points): 42 s on 4 vCPUs (AMD EPYC)."]}}